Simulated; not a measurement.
{"formula": "BeS", "space_group": "P6_3mc", "property": "electronic permittivity and Born charges", "method": {"name": "HSE06 perturbation theory, with the ions held, on the structure from r²SCAN", "program": "dft", "known_error": "In our tests of HSE06 on 19 crystals without moments, the electronic permittivity was typically 2% from the measured one, and at worst 35% too low."}, "notes": ["Those differ slightly, which adds to the error of any difference between the runs, and can by itself fail a check.", "The indices and the reflectance, at normal incidence, hold well below the gap and above the vibrations, and the polarisability is by Clausius and Mossotti's relation. A single permittivity is a mean over directions, and the single index and the reflectance follow from the mean electronic permittivity. The principal indices are listed lowest first, and the birefringence is their spread.", "Tensors have x along a and y in the plane of a and b, and a Born tensor is that of the atom at its site's listed position, with a row for each direction of the field. An element's sites are numbered in the structure's order.", "The structure's stability wasn't tested in HSE06.", "The remaining notes are on the crystal's structure and ground state.", "The gap in r²SCAN is typically 20 to 30% too narrow, by our tests."], "caution": "Some of these results are doubtful; see the notes after them.", "structure": {"cell": {"a": 3.442, "c": 39.393}, "sites": [["Be", "2a", 0, 0, 0], ["Be", "2a", 0, 0, 0.2141], ["Be", "2b", "1/3", "2/3", 0.0714], ["Be", "2b", "1/3", "2/3", 0.2855], ["Be", "2b", "1/3", "2/3", 0.4286], ["Be", "2b", "1/3", "2/3", 0.6428], ["Be", "2b", "1/3", "2/3", 0.857], ["S", "2a", 0, 0, 0.0535], ["S", "2a", 0, 0, 0.2677], ["S", "2b", "1/3", "2/3", 0.1249], ["S", "2b", "1/3", "2/3", 0.339], ["S", "2b", "1/3", "2/3", 0.4821], ["S", "2b", "1/3", "2/3", 0.6963], ["S", "2b", "1/3", "2/3", 0.9107]], "relaxed_in": "r²SCAN", "starting_structure": "a guess, made by putting other elements into another crystal's structure, and relaxing or resizing it with learned potentials"}, "values": {"electronic_permittivity": 4.9, "refractive_index": 2.21, "principal_refractive_indices": [2.211, 2.211, 2.218], "birefringence": 0.008, "reflectance_below_the_gap": 0.143, "electronic_polarisability_Å3_per_formula_unit": 3.89, "electronic_permittivity_tensor": [[4.89, 0, 0], [0, 4.89, 0], [0, 0, 4.92]], "born_charges_e": [{"site": "Be1", "mean": 1.66}, {"site": "Be2", "mean": 1.66}, {"site": "Be3", "mean": 1.66}, {"site": "Be4", "mean": 1.66}, {"site": "Be5", "mean": 1.64, "tensor": [[1.62, 0, 0], [0, 1.62, 0], [0, 0, 1.68]]}, {"site": "Be6", "mean": 1.66}, {"site": "Be7", "mean": 1.64, "tensor": [[1.64, 0, 0], [0, 1.64, 0], [0, 0, 1.65]]}, {"site": "S1", "mean": -1.66}, {"site": "S2", "mean": -1.66}, {"site": "S3", "mean": -1.66}, {"site": "S4", "mean": -1.65, "tensor": [[-1.65, 0, 0], [0, -1.65, 0], [0, 0, -1.66]]}, {"site": "S5", "mean": -1.65}, {"site": "S6", "mean": -1.66}, {"site": "S7", "mean": -1.65, "tensor": [[-1.63, 0, 0], [0, -1.63, 0], [0, 0, -1.68]]}]}, "ground_state": {"method": "r²SCAN", "program": "dft", "energy_above_hull_meV_per_atom": 0, "magnetic_order": "none"}, "notes_on_the_results": {"notes": ["The field's k-mesh was a little too coarse. So HSE06's response is corrected by two thirds of the change that r²SCAN shows from that mesh to a converged one, since HSE06's electronic permittivity changed by about that share in our tests. Uncorrected, the mean electronic permittivity is 4.86."]}, "run_times": {"this_property": ["HSE06 single point (28 atoms, 25 k-points): 23 s on 16 vCPUs (AMD EPYC).", "HSE06 DFPT permittivity and Born charges with their ground state (28 atoms, 25 k-points): 5.5 min on 32 vCPUs (AMD EPYC).", "r²SCAN DFPT permittivity and Born charges with their ground state (28 atoms, 25 k-points): 38 s on 16 vCPUs (AMD EPYC).", "r²SCAN DFPT permittivity and Born charges with their ground state (28 atoms, 49 k-points, further k-points of its own for the field's response): 36 s on 16 vCPUs (AMD EPYC).", "Together these used 3.3 vCPU-hours."]}}